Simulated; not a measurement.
{"formula": "PbOsO3", "space_group": "Fd-3m", "property": "dilute substitutional solute", "of": {"solute": "Si"}, "method": {"name": "r²SCAN supercell, relaxed in a fixed cell and corrected for its strain", "program": "dft", "known_error": "In pure non-magnetic metals, plain r²SCAN missed 22 measured heats of solution by 0.13 eV on average and up to 0.5, 32 changes of volume by 0.6 Å³ and up to 3.8, with transition metals' the worst, and 18 bindings with a vacancy by 0.07 eV and up to 0.2, and all three heats at saturation were 0.3 to 0.7 eV too high; no compound was checked; no magnet was checked in this functional."}, "notes": ["One atom of Si took the place of one of Os or Pb or O in an antiferromagnetic supercell of 80 atoms that repeats every 10.3 Å, and the atoms were relaxed in the fixed cell. Each of five unlike sites was calculated.", "The values leave out spin–orbit coupling.", "The remaining notes are on the crystal's structure and ground state.", "Without a U, r²SCAN can turn an insulating oxide or halide with moments into a metal.", "The magnetic orders were compared without spin–orbit coupling, which is strong on Os, and can change which is lowest.", "r²SCAN can give a metal moments that are too large, or that the real one lacks, and can choose the wrong order."], "caution": "The crystal's structure or ground state is in some doubt; see the notes after the results.", "structure": {"origin_choice": 2, "cell": {"a": 10.342}, "sites": [["Pb", "16c", 0, 0, 0], ["Os", "16d", 0.5, 0.5, 0.5], ["O", "48f", 0.4308, 0.125, 0.125]], "relaxed_in": "r²SCAN", "starting_structure": "a calculated one from the Materials Project"}, "values": {"replaces": "Os", "heat_of_solution_from_its_element_eV": -4.41, "chemical_potential_of_the_replaced_atom_for_that_heat_from_its_element_eV": 0.0, "heat_of_solution_at_saturation_eV": 1.45, "change_of_volume_Å3_per_solute_atom": -9.3}, "ground_state": {"method": "r²SCAN", "program": "dft", "energy_above_hull_meV_per_atom": 71, "magnetic_order": "antiferromagnetic"}, "notes_on_the_results": {"notes": ["Its heat of solution on Os is −4.41 eV, counted from Si (space group Fd-3m), so dissolving it gives off heat. By these energies the host lies above a mixture of other phases, and so can't grow in equilibrium. The conditions that those would set stand in for its growth, with a chemical potential, counted from the element at 0 K, of 0.00 eV for Os. The heat would be −0.05 eV on Pb, 3.53 eV on O, 3.65 eV on O and 3.71 eV on O. At saturation the heat on Os is 1.45 eV, with chemical potentials, counted from the elements at 0 K, of −5.86 eV for Si and 0.00 eV for Os, in equilibrium with elemental Os, solid Pb₁₄Os₁₀O₃₉ (structure by analogy), solid Pb₃Os₃O₁₀ (structure by analogy) and solid PbSiO₃ from the Materials Project. That heat depends on how stable solid Pb₁₄Os₁₀O₃₉ and solid Pb₃Os₃O₁₀ really are, for which only a predicted structure was used. The higher the heat at saturation, the less dissolves. The host lies 71 meV per atom above its competing phases of other formulas, and is taken as level with them for the chemical potentials, which is a convention: setting them by the host and some of those phases could move a heat by many times that much.", "With the Si on Os, relaxing moves the nearest atoms: 6 O by 0.13 Å inwards on average. The Si stays on the site, and as nearest neighbours has 6 O at 1.83 Å. By the cell's stress and the host's bulk modulus, each atom of Si would shrink the crystal by 9.3 Å³, or 68% of a mean atom's volume. For the fixed cell's strain, 0.03 eV has been taken off its energy there. For a large misfit, larger cells changed the heats by up to 0.2 eV in our three tests, and may change them by more. The Si itself has next to no moment. The cell has a net moment of 2.50 μB.", "On Pb the Si would change the volume by +0.9 Å³, ends 0.76 Å off the site, and has 2 O at 1.73 Å. On O it would change the volume by +8.1 Å³, ends 0.67 Å off the site, and has 2 Os at 2.31 Å and 2 Pb at 2.64 Å. On O it would change the volume by +15.0 Å³, and has 2 Os at 2.14 Å. On O it would change the volume by +14.4 Å³, and has 2 Os at 2.17 Å.", "No site between the atoms was calculated. Each cell was relaxed again after the Si had been pushed 0.3 Å off its place, so that no symmetry could hold it. That gained no more than 0.02 eV. A lower form may still have been missed. Zero-point motion and the entropy of vibrations are left out.", "The remaining notes are on the crystal's structure and ground state.", "In its magnetic order, a distortion shifts atoms by up to 0.06 Å, which is averaged out in the structure that is given."]}, "run_times": {"this_property": ["Choice of a supercell: 3 s on 16 vCPUs (Intel Xeon).", "r²SCAN single point, 8 runs (spin-polarised): from 40 s (40 atoms, 256 k-points) to 15 min (80 atoms, 128 k-points) on 16 vCPUs, summing to 59 min.", "r²SCAN relaxation in a fixed cell, 15 runs (80 atoms, 3×3×3 k-mesh, spin-polarised): from 3.3 min (6 steps) to 10 min (10 steps) on 16 vCPUs (Intel Xeon), summing to 99 min.", "Together these used 42 vCPU-hours.", "Its runs, timed or not, include those on the perfect crystal, but not any shared ones behind its elements' energies and its competing phases."]}}